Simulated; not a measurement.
{"formula": "Zr7Ni3", "space_group": "P6_3mc", "property": "optical response and colour of a metal", "method": {"name": "r²SCAN", "program": "dft", "known_error": "In our tests on 21 metals, its reflectance near 633 nm missed the measured one by 4 percentage points in the median, but by 19 to 28 in copper, TiN and AuAl₂, and in an earlier test by 38 in VN."}, "notes": ["The spectrum is that of independent particles, without local fields or spin–orbit coupling. The free electrons' damping isn't calculated, but taken as 0.1 eV. The transitions between bands are smeared by 0.1 eV, and their lifetimes, which would smooth peaks and dips, are left out.", "A reflectance is a flat surface's at normal incidence, and the colour is that of its mirror reflection in daylight. They and ε are means over polarisations. The film is free-standing and has that mean ε, and the sunlight is AM1.5G. The sphere is far smaller than the wavelength, and a value for a range is a mean over photon energy.", "The lowest plasmon is taken as the first energy at which ε₁ rises through zero with an ε₂ under 2, or under 5 if that zero is sharp. The strongest peak of energy loss can lie far higher. Over 8 eV ε₁ often grazes zero, so the plasmon can be many eV wide, and another zero could have counted. Its energy hasn't been tested against measurement."], "structure": {"cell": {"a": 8.946, "c": 5.649}, "sites": [["Zr", "2b", "1/3", "2/3", 0], ["Zr", "6c", 0.1313, 0.8687, 0.1664], ["Zr", "6c", 0.4577, 0.5423, 0.4728], ["Ni", "6c", 0.1878, 0.8122, 0.7348]], "relaxed_in": "r²SCAN", "starting_structure": "a calculated one from the Alexandria database"}, "values": {"unscreened_plasma_energy_of_free_electrons_eV": 1.49, "polarisation_of_plasmon_and_onset": "none, as they are those of the mean ε", "lowest_plasmon_eV": 16.33, "interband_onset_eV": null, "reflectance_percent": {"450 nm": 54, "550 nm": 55, "633 nm": 58, "650 nm": 59}, "permittivity_at_633_nm": {"ε1": -3.9, "ε2": 22}, "interband_ε2": {"0.5 eV": 108, "0.75 eV": 73, "1 eV": 46, "1.25 eV": 37, "1.5 eV": 30, "2 eV": 21, "3 eV": 14, "5 eV": 8.9}, "plasmonic_quality_−ε1/ε2_at_633_nm": 0.18, "colour_CIELAB": {"L*": 79, "a*": 1, "b*": 2, "C*": 3}, "sunlight_absorbed_by_an_opaque_piece_percent": 39, "daylight_through_a_10_nm_film_percent": 22, "width_of_hyperbolic_range_eV": 0.0, "absorption_of_a_small_sphere_in_water_um2_per_um3": {"400 to 700 nm": 15, "700 to 1350 nm": 4.3}, "mean_interband_ε2_from_800_to_2500_nm": 55}, "ground_state": {"method": "r²SCAN", "program": "dft", "energy_above_hull_meV_per_atom": 12, "magnetic_order": "none"}, "notes_on_the_results": {"notes": ["With the transitions between bands, the lowest plasmon lies at 16.33 eV, where the mean ε₁ rises through zero and ε₂, with the free electrons' part, is 0.49.", "The mean ε₂ of the transitions between bands is already over 1 at 0.3 eV, the lowest energy that is looked at, so no onset is given. A clear window, in which it stays under 1 just above the plasmon, is looked for only where the plasmon lies under 5 eV.", "At 633 nm, depending on the polarisation, it reflects 60% across c and 55% along c, a contrast of 6 points by the unrounded values.", "The absorption of a small sphere of it in water has no strong, clear peak between 0.5 and 5 eV, but rises to 61 μm² per μm³ by 5 eV. The sphere's plasmon needs ε₁ near −3.5 and a small ε₂.", "From 0.32 eV to 0.87 eV, ε₁ is negative for one polarisation and positive for another, and that is the widest of several such stretches. But to count as hyperbolic it has to be larger in size than ε₂ in both, and no such range is 0.05 eV wide. Within that stretch it comes nearest at 0.63 eV, where ε is −13 + 98i across c and 11 + 84i along c."]}, "run_times": {"this_property": ["r²SCAN single point with independent-particle optics (20 atoms, 200 k-points, 352 bands, k·p interpolation between the k-points): 5.5 min on 4 vCPUs (AMD EPYC)."]}}